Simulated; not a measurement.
{"material": "amorphous Be₀.₈Si₀.₂O₁.₂ on GaN", "family": "amorphous insulators on GaN and silicon carbide", "design": {"channel": "GaN", "host": "Be", "guest": "Si", "share": 0.2, "nitrogen": 0}, "what": "one periodic stack of amorphous Be₀.₈Si₀.₂O₁.₂ and GaN(0001), with two interfaces", "formula": "Be52Ga120H18N120O87Si13", "method": "Quenched from the melt with the learned potential PET-MAD, and partly relaxed in r²SCAN with the channel's inner planes held. The barriers use this stack's line-up, HSE06 edges for the channel, and dielectric-dependent PBE0 edges for the vibrating glass. The channel is two mirrored halves, whose backs are capped with hydrogen and face each other across a gap.", "check_against_measurements": {"summary": "Barriers for holes were compared with 18 photoemission values from three groups, mostly of simple oxides on GaN. A change of insulator within one group's values was 0.63 eV off, against 1.03 eV for predicting no change, but among the metal oxides alone it was hardly better than predicting no change. Barriers for electrons failed the same check (1.6 eV off, no better than no change), and oxynitrides, the interface's own dipole and the other properties are unchecked.", "properties": {"barrier for holes": {"bar": "missed, with an error in a change of 0.63 eV, where 0.5 was allowed and predicting no change gives 1.03", "least_change_taken_as_resolved": "0.65 eV"}}, "failed": {"barrier for electrons": "an error in a change of 1.63 eV, against a bar of 0.50 and 1.60 for predicting no change"}}, "known_limit": "Against 12 measured cases on GaN and SiC, ten of this method's conduction edges were within about 0.8 eV, as often high as low. MgO's was about 3 eV too low, and that of an oxide of Al and Ti 1.5 eV too high. So a change in the barrier for electrons between insulators was no better than predicting none.", "caveats": ["By our own rule, a cell is partly crystallised if its cations' strongest Bragg peak is over half a perfect crystal's. Glassy ones have 0.15 to 0.4 of it, and some lie between.", "The hybrid's gaps of these glasses can miss those of real films by about 2 eV either way. Silica's is 9.9 eV against a measured 8.9 (Afanas'ev and Stesmans, 2000), and MgO's barriers on GaN are 2.3 eV for holes and 0.1 for electrons, against a measured 1.2 and 2.8 (Supardan and colleagues, 2019)."], "quench_ps": 13.8, "partly_crystallised": false, "strongest_bragg_peak_of_the_cations": 0.223, "barriers_ev": {"electrons": 2.956, "holes": 2.245}, "r2scan_gap_at_one_k_point_ev": 2.36, "largest_force_left_ev_angstrom": 0.052, "structure_from_learned_potential": {"lattice_angstrom": [[9.567, 5.524, 0.0], [-9.567, 5.524, 0.0], [0.0, 0.0, 45.573]], "sites_fractional": [["Ga", 0.9959, 0.4975, 0.6149], ["Ga", 0.1643, 0.8375, 0.6139], ["Ga", 0.9982, 0.9999, 0.6141], ["Ga", 0.1609, 0.3276, 0.6168], ["Ga", 0.3304, 0.6646, 0.6084], ["Ga", 0.3303, 0.1655, 0.6172], ["Ga", 0.5001, 0.4938, 0.6189], ["Ga", 0.6717, 0.8376, 0.6166], ["Ga", 0.5014, 0.001, 0.616], ["Ga", 0.6559, 0.3257, 0.6199], ["Ga", 0.8341, 0.6683, 0.6178], ["Ga", 0.8343, 0.1684, 0.6141], ["N", 0.1643, 0.6679, 0.6014], ["N", 0.3349, 0.0008, 0.6017], ["N", 0.1644, 0.1656, 0.6008], ["N", 0.3323, 0.4968, 0.6037], ["N", 0.5, 0.8314, 0.6018], ["N", 0.4973, 0.3329, 0.6015], ["N", 0.6633, 0.6653, 0.6039], ["N", 0.8325, 0.0008, 0.6003], ["N", 0.6673, 0.1673, 0.6019], ["N", 0.8256, 0.4959, 0.6036], ["N", 0.9955, 0.8318, 0.6001], ["N", 0.001, 0.3346, 0.6002], ["Ga", 0.1646, 0.6668, 0.5578], ["Ga", 0.3341, 0.0013, 0.559], ["Ga", 0.1667, 0.1663, 0.5587], ["Ga", 0.3336, 0.4969, 0.5588], ["Ga", 0.5023, 0.8352, 0.5582], ["Ga", 0.5001, 0.333, 0.5595], ["Ga", 0.6662, 0.666, 0.5601], ["Ga", 0.8337, 0.0003, 0.5582], ["Ga", 0.6671, 0.1681, 0.5591], ["Ga", 0.8306, 0.4987, 0.5599], ["Ga", 0.9985, 0.833, 0.5582], ["Ga", 0.0004, 0.3331, 0.5584], ["N", 0.0, 0.5, 0.5446], ["N", 0.1667, 0.8333, 0.5446], ["N", 0.0, 0.0, 0.5446], ["N", 0.1667, 0.3333, 0.5446], ["N", 0.3333, 0.6667, 0.5446], ["N", 0.3333, 0.1667, 0.5446], ["N", 0.5, 0.5, 0.5446], ["N", 0.6667, 0.8333, 0.5446], ["N", 0.5, 0.0, 0.5446], ["N", 0.6667, 0.3333, 0.5446], ["N", 0.8333, 0.6667, 0.5446], ["N", 0.8333, 0.1667, 0.5446], ["Ga", 0.0, 0.5, 0.5017], ["Ga", 0.1667, 0.8333, 0.5017], ["Ga", 0.0, 0.0, 0.5017], ["Ga", 0.1667, 0.3333, 0.5017], ["Ga", 0.3333, 0.6667, 0.5017], ["Ga", 0.3333, 0.1667, 0.5017], ["Ga", 0.5, 0.5, 0.5017], ["Ga", 0.6667, 0.8333, 0.5017], ["Ga", 0.5, 0.0, 0.5017], ["Ga", 0.6667, 0.3333, 0.5017], ["Ga", 0.8333, 0.6667, 0.5017], ["Ga", 0.8333, 0.1667, 0.5017], ["N", 0.1667, 0.6667, 0.4876], ["N", 0.3333, 1.0, 0.4876], ["N", 0.1667, 0.1667, 0.4876], ["N", 0.3333, 0.5, 0.4876], ["N", 0.5, 0.8333, 0.4876], ["N", 0.5, 0.3333, 0.4876], ["N", 0.6667, 0.6667, 0.4876], ["N", 0.8333, 1.0, 0.4876], ["N", 0.6667, 0.1667, 0.4876], ["N", 0.8333, 0.5, 0.4876], ["N", 0.0, 0.8333, 0.4876], ["N", 1.0, 0.3333, 0.4876], ["Ga", 0.1667, 0.6667, 0.4447], ["Ga", 0.3333, 1.0, 0.4447], ["Ga", 0.1667, 0.1667, 0.4447], ["Ga", 0.3333, 0.5, 0.4447], ["Ga", 0.5, 0.8333, 0.4447], ["Ga", 0.5, 0.3333, 0.4447], ["Ga", 0.6667, 0.6667, 0.4447], ["Ga", 0.8333, 1.0, 0.4447], ["Ga", 0.6667, 0.1667, 0.4447], ["Ga", 0.8333, 0.5, 0.4447], ["Ga", 0.0, 0.8333, 0.4447], ["Ga", 1.0, 0.3333, 0.4447], ["N", 0.0, 0.5, 0.4306], ["N", 0.1667, 0.8333, 0.4306], ["N", 0.0, 0.0, 0.4306], ["N", 0.1667, 0.3333, 0.4306], ["N", 0.3333, 0.6667, 0.4306], ["N", 0.3333, 0.1667, 0.4306], ["N", 0.5, 0.5, 0.4306], ["N", 0.6667, 0.8333, 0.4306], ["N", 0.5, 0.0, 0.4306], ["N", 0.6667, 0.3333, 0.4306], ["N", 0.8333, 0.6667, 0.4306], ["N", 0.8333, 0.1667, 0.4306], ["Ga", 0.0, 0.5, 0.3877], ["Ga", 0.1667, 0.8333, 0.3877], ["Ga", 0.0, 0.0, 0.3877], ["Ga", 0.1667, 0.3333, 0.3877], ["Ga", 0.3333, 0.6667, 0.3877], ["Ga", 0.3333, 0.1667, 0.3877], ["Ga", 0.5, 0.5, 0.3877], ["Ga", 0.6667, 0.8333, 0.3877], ["Ga", 0.5, 0.0, 0.3877], ["Ga", 0.6667, 0.3333, 0.3877], ["Ga", 0.8333, 0.6667, 0.3877], ["Ga", 0.8333, 0.1667, 0.3877], ["N", 0.1667, 0.6667, 0.3737], ["N", 0.3333, 1.0, 0.3737], ["N", 0.1667, 0.1667, 0.3737], ["N", 0.3333, 0.5, 0.3737], ["N", 0.5, 0.8333, 0.3737], ["N", 0.5, 0.3333, 0.3737], ["N", 0.6667, 0.6667, 0.3737], ["N", 0.8333, 1.0, 0.3737], ["N", 0.6667, 0.1667, 0.3737], ["N", 0.8333, 0.5, 0.3737], ["N", 0.0, 0.8333, 0.3737], ["N", 1.0, 0.3333, 0.3737], ["H", 0.3333, 1.0, 0.3513], ["H", 0.1667, 0.1667, 0.3513], ["H", 0.3333, 0.5, 0.3513], ["H", 0.5, 0.8333, 0.3513], ["H", 0.6667, 0.6667, 0.3513], ["H", 0.6667, 0.1667, 0.3513], ["H", 0.8333, 0.5, 0.3513], ["H", 0.0, 0.8333, 0.3513], ["H", 1.0, 0.3333, 0.3513], ["Ga", 0.999, 0.4952, 0.0029], ["Ga", 0.1613, 0.822, 0.999], ["Ga", 0.9965, 0.9878, 0.997], ["Ga", 0.1646, 0.3334, 0.998], ["Ga", 0.3288, 0.6637, 0.0044], ["Ga", 0.3353, 0.1585, 0.0009], ["Ga", 0.4926, 0.4894, 0.9994], ["Ga", 0.6605, 0.8283, 0.9987], ["Ga", 0.4985, 0.9966, 0.0032], ["Ga", 0.6677, 0.3341, 0.9997], ["Ga", 0.8344, 0.6618, 0.0022], ["Ga", 0.8302, 0.1586, 0.0003], ["N", 0.1634, 0.6631, 0.0169], ["N", 0.3273, 0.9901, 0.0144], ["N", 0.1652, 0.1624, 0.0108], ["N", 0.3318, 0.4963, 0.0144], ["N", 0.5002, 0.8316, 0.016], ["N", 0.4988, 0.3289, 0.0146], ["N", 0.6615, 0.6597, 0.012], ["N", 0.8316, 0.9901, 0.0131], ["N", 0.6651, 0.1661, 0.0138], ["N", 0.8318, 0.4947, 0.0157], ["N", 0.0, 0.8288, 0.0148], ["N", 0.9967, 0.3241, 0.0144], ["Ga", 0.166, 0.6672, 0.0583], ["Ga", 0.3316, 0.998, 0.0572], ["Ga", 0.1657, 0.1658, 0.0555], ["Ga", 0.3331, 0.4987, 0.0572], ["Ga", 0.501, 0.8334, 0.058], ["Ga", 0.5004, 0.3331, 0.0571], ["Ga", 0.6656, 0.666, 0.0562], ["Ga", 0.8335, 0.9981, 0.0562], ["Ga", 0.6673, 0.1677, 0.0569], ["Ga", 0.8331, 0.4992, 0.0577], ["Ga", 0.0008, 0.8335, 0.057], ["Ga", 0.9999, 0.3318, 0.057], ["N", 0.0, 0.5, 0.071], ["N", 0.1667, 0.8333, 0.071], ["N", 0.0, 0.0, 0.071], ["N", 0.1667, 0.3333, 0.071], ["N", 0.3333, 0.6667, 0.071], ["N", 0.3333, 0.1667, 0.071], ["N", 0.5, 0.5, 0.071], ["N", 0.6667, 0.8333, 0.071], ["N", 0.5, 0.0, 0.071], ["N", 0.6667, 0.3333, 0.071], ["N", 0.8333, 0.6667, 0.071], ["N", 0.8333, 0.1667, 0.071], ["Ga", 0.0, 0.5, 0.114], ["Ga", 0.1667, 0.8333, 0.114], ["Ga", 0.0, 0.0, 0.114], ["Ga", 0.1667, 0.3333, 0.114], ["Ga", 0.3333, 0.6667, 0.114], ["Ga", 0.3333, 0.1667, 0.114], ["Ga", 0.5, 0.5, 0.114], ["Ga", 0.6667, 0.8333, 0.114], ["Ga", 0.5, 0.0, 0.114], ["Ga", 0.6667, 0.3333, 0.114], ["Ga", 0.8333, 0.6667, 0.114], ["Ga", 0.8333, 0.1667, 0.114], ["N", 0.1667, 0.6667, 0.128], ["N", 0.3333, 1.0, 0.128], ["N", 0.1667, 0.1667, 0.128], ["N", 0.3333, 0.5, 0.128], ["N", 0.5, 0.8333, 0.128], ["N", 0.5, 0.3333, 0.128], ["N", 0.6667, 0.6667, 0.128], ["N", 0.8333, 1.0, 0.128], ["N", 0.6667, 0.1667, 0.128], ["N", 0.8333, 0.5, 0.128], ["N", 0.0, 0.8333, 0.128], ["N", 1.0, 0.3333, 0.128], ["Ga", 0.1667, 0.6667, 0.171], ["Ga", 0.3333, 1.0, 0.171], ["Ga", 0.1667, 0.1667, 0.171], ["Ga", 0.3333, 0.5, 0.171], ["Ga", 0.5, 0.8333, 0.171], ["Ga", 0.5, 0.3333, 0.171], ["Ga", 0.6667, 0.6667, 0.171], ["Ga", 0.8333, 1.0, 0.171], ["Ga", 0.6667, 0.1667, 0.171], ["Ga", 0.8333, 0.5, 0.171], ["Ga", 0.0, 0.8333, 0.171], ["Ga", 1.0, 0.3333, 0.171], ["N", 0.0, 0.5, 0.185], ["N", 0.1667, 0.8333, 0.185], ["N", 0.0, 0.0, 0.185], ["N", 0.1667, 0.3333, 0.185], ["N", 0.3333, 0.6667, 0.185], ["N", 0.3333, 0.1667, 0.185], ["N", 0.5, 0.5, 0.185], ["N", 0.6667, 0.8333, 0.185], ["N", 0.5, 0.0, 0.185], ["N", 0.6667, 0.3333, 0.185], ["N", 0.8333, 0.6667, 0.185], ["N", 0.8333, 0.1667, 0.185], ["Ga", 0.0, 0.5, 0.228], ["Ga", 0.1667, 0.8333, 0.228], ["Ga", 0.0, 0.0, 0.228], ["Ga", 0.1667, 0.3333, 0.228], ["Ga", 0.3333, 0.6667, 0.228], ["Ga", 0.3333, 0.1667, 0.228], ["Ga", 0.5, 0.5, 0.228], ["Ga", 0.6667, 0.8333, 0.228], ["Ga", 0.5, 0.0, 0.228], ["Ga", 0.6667, 0.3333, 0.228], ["Ga", 0.8333, 0.6667, 0.228], ["Ga", 0.8333, 0.1667, 0.228], ["N", 0.1667, 0.6667, 0.242], ["N", 0.3333, 1.0, 0.242], ["N", 0.1667, 0.1667, 0.242], ["N", 0.3333, 0.5, 0.242], ["N", 0.5, 0.8333, 0.242], ["N", 0.5, 0.3333, 0.242], ["N", 0.6667, 0.6667, 0.242], ["N", 0.8333, 1.0, 0.242], ["N", 0.6667, 0.1667, 0.242], ["N", 0.8333, 0.5, 0.242], ["N", 0.0, 0.8333, 0.242], ["N", 1.0, 0.3333, 0.242], ["H", 0.3333, 1.0, 0.2644], ["H", 0.1667, 0.1667, 0.2644], ["H", 0.3333, 0.5, 0.2644], ["H", 0.5, 0.8333, 0.2644], ["H", 0.6667, 0.6667, 0.2644], ["H", 0.6667, 0.1667, 0.2644], ["H", 0.8333, 0.5, 0.2644], ["H", 0.0, 0.8333, 0.2644], ["H", 1.0, 0.3333, 0.2644], ["O", 0.852, 0.0708, 0.7002], ["O", 0.4058, 0.3858, 0.7954], ["Be", 0.6602, 0.4521, 0.7571], ["O", 0.1189, 0.2787, 0.8862], ["O", 0.0922, 0.0551, 0.8179], ["O", 0.681, 0.6108, 0.701], ["O", 0.7157, 0.116, 0.9075], ["Si", 0.0429, 0.5712, 0.8107], ["Be", 0.8811, 0.6534, 0.8976], ["O", 0.9823, 0.9992, 0.7422], ["O", 0.9402, 0.3736, 0.8708], ["O", 0.1719, 0.6323, 0.7877], ["Si", 0.5017, 0.3221, 0.8097], ["O", 0.2862, 0.1862, 0.6558], ["O", 0.1353, 0.7863, 0.9586], ["Be", 0.2604, 0.3403, 0.8077], ["Si", 0.6067, 0.1451, 0.8905], ["Be", 0.6865, 0.4333, 0.8603], ["O", 0.5103, 0.1152, 0.7446], ["O", 0.907, 0.8303, 0.7907], ["Be", 0.6561, 0.3202, 0.7], ["O", 0.6599, 0.1694, 0.6927], ["O", 0.0249, 0.2626, 0.7382], ["O", 0.3605, 0.9948, 0.6937], ["O", 0.0934, 0.6351, 0.8429], ["O", 0.1273, 0.2777, 0.7903], ["Be", 0.1159, 0.0071, 0.7223], ["Be", 0.3977, 0.2808, 0.9451], ["Be", 0.204, 0.2077, 0.8955], ["Be", 0.1554, 0.6532, 0.9507], ["O", 0.2995, 0.2728, 0.9214], ["Be", 0.998, 0.8532, 0.6654], ["O", 0.6809, 0.3697, 0.9596], ["O", 0.3606, 0.8261, 0.8274], ["O", 0.6999, 0.8862, 0.6559], ["O", 0.8562, 0.038, 0.7875], ["Be", 0.9346, 0.9255, 0.9268], ["O", 0.8953, 0.0305, 0.917], ["O", 0.4851, 0.244, 0.6981], ["Be", 0.1506, 0.3148, 0.7588], ["Si", 0.4669, 0.8245, 0.9499], ["Be", 0.1188, 0.6119, 0.7522], ["Be", 0.8818, 0.6866, 0.7826], ["O", 0.8117, 0.605, 0.7546], ["O", 0.9501, 0.3994, 0.8097], ["Si", 0.7197, 0.0572, 0.7869], ["Be", 0.1376, 0.9049, 0.8709], ["O", 0.0101, 0.4783, 0.6538], ["Be", 0.254, 0.7373, 0.8547], ["O", 0.5128, 0.9681, 0.6566], ["O", 0.5695, 0.8673, 0.7064], ["Be", 0.0192, 0.3337, 0.8932], ["O", 0.8386, 0.5665, 0.8666], ["O", 0.3217, 0.704, 0.9651], ["O", 0.5661, 0.5132, 0.7505], ["Be", 0.3035, 0.784, 0.7966], ["Be", 0.4425, 0.0742, 0.9448], ["O", 0.7178, 0.7987, 0.7472], ["Be", 0.6402, 0.2428, 0.7566], ["Si", 0.5085, 0.0986, 0.6763], ["O", 0.1257, 0.1429, 0.7027], ["Si", 0.7603, 0.5125, 0.9411], ["Be", 0.4393, 0.2874, 0.6681], ["Be", 0.0321, 0.7352, 0.7153], ["O", 0.5951, 0.8027, 0.9596], ["O", 0.1453, 0.8645, 0.6522], ["O", 0.9604, 0.3013, 0.9244], ["Be", 0.9359, 0.3174, 0.8397], ["Si", 0.9873, 0.1187, 0.7204], ["O", 0.9855, 0.9989, 0.6555], ["O", 0.7973, 0.1156, 0.9621], ["O", 0.6588, 0.5511, 0.9219], ["O", 0.3966, 0.5517, 0.9183], ["O", 0.3389, 0.8875, 0.7719], ["Be", 0.8658, 0.91, 0.767], ["O", 0.9251, 0.5894, 0.7043], ["Be", 0.8506, 0.0179, 0.6655], ["Be", 0.0027, 0.1424, 0.8065], ["Si", 0.8448, 0.1347, 0.9285], ["O", 0.602, 0.3289, 0.7831], ["Be", 0.2286, 0.8951, 0.7524], ["Be", 0.9604, 0.6697, 0.8435], ["Be", 0.0067, 0.3382, 0.6647], ["Be", 0.6946, 0.6424, 0.7351], ["Be", 0.4295, 0.4452, 0.7639], ["O", 0.8542, 0.6499, 0.962], ["O", 0.0355, 0.5116, 0.9644], ["O", 0.857, 0.1728, 0.6543], ["Be", 0.8088, 0.1877, 0.6882], ["O", 0.6346, 0.0328, 0.8162], ["O", 0.4375, 0.6889, 0.7479], ["O", 0.5178, 0.0202, 0.8667], ["O", 0.8666, 0.7051, 0.6571], ["O", 0.2416, 0.8543, 0.8777], ["O", 0.2019, 0.082, 0.872], ["O", 0.1783, 0.5455, 0.7269], ["Be", 0.2128, 0.9212, 0.6813], ["O", 0.604, 0.9466, 0.7622], ["O", 0.9326, 0.3444, 0.6966], ["O", 0.5887, 0.4143, 0.8367], ["O", 0.2968, 0.4205, 0.7481], ["O", 0.9732, 0.2037, 0.8357], ["O", 0.4239, 0.8066, 0.915], ["O", 0.5136, 0.1941, 0.6473], ["O", 0.1713, 0.5703, 0.9209], ["Be", 0.395, 0.1105, 0.7229], ["Be", 0.5345, 0.5464, 0.6866], ["O", 0.5043, 0.4515, 0.6582], ["Be", 0.3878, 0.9423, 0.8899], ["O", 0.7457, 0.4242, 0.6726], ["O", 0.1277, 0.3049, 0.6568], ["O", 0.3101, 0.644, 0.8697], ["Be", 0.2998, 0.4036, 0.9379], ["Si", 0.2341, 0.1379, 0.8378], ["O", 0.4631, 0.0853, 0.9114], ["Be", 0.8926, 0.3521, 0.7773], ["Be", 0.4782, 0.9835, 0.7592], ["Si", 0.3211, 0.6357, 0.9038], ["O", 0.0194, 0.8302, 0.8471], ["O", 0.1123, 0.7469, 0.7433], ["O", 0.9614, 0.4636, 0.7527], ["Be", 0.5031, 0.9553, 0.835], ["O", 0.6793, 0.3093, 0.8805], ["Si", 0.5884, 0.8222, 0.7382], ["O", 0.4846, 0.9757, 0.9612], ["Si", 0.332, 0.557, 0.7267], ["O", 0.9897, 0.9288, 0.9588], ["O", 0.0695, 0.8758, 0.6995], ["O", 0.4056, 0.5541, 0.6974], ["O", 0.2477, 0.2932, 0.8399], ["O", 0.2472, 0.0329, 0.7396], ["Be", 0.9056, 0.4665, 0.6798], ["Be", 0.0205, 0.3995, 0.7255], ["O", 0.4496, 0.4363, 0.9588], ["O", 0.8704, 0.5209, 0.916], ["O", 0.7609, 0.2104, 0.7725], ["Be", 0.8528, 0.4339, 0.8861], ["Be", 0.7875, 0.5858, 0.6819], ["Be", 0.1504, 0.1795, 0.6684], ["Be", 0.1045, 0.2597, 0.8539], ["Be", 0.9994, 0.7917, 0.9477], ["Be", 0.9949, 0.8935, 0.8188], ["O", 0.9559, 0.8006, 0.9125], ["O", 0.7075, 0.3707, 0.7334], ["O", 0.1768, 0.3744, 0.9585], ["O", 0.389, 0.1574, 0.9617], ["Be", 0.5876, 0.8962, 0.6741], ["O", 0.3778, 0.1649, 0.822], ["Be", 0.8579, 0.5099, 0.735], ["Be", 0.0771, 0.4257, 0.9437], ["Be", 0.5253, 0.5445, 0.9312], ["O", 0.9274, 0.6209, 0.8073]]}, "structure_after_r2scan": {"lattice_angstrom": [[9.567, 5.524, 0.0], [-9.567, 5.524, 0.0], [0.0, 0.0, 45.573]], "sites_fractional": [["Ga", 0.9984, 0.5016, 0.6145], ["Ga", 0.1679, 0.842, 0.6139], ["Ga", 0.0007, 0.0031, 0.6142], ["Ga", 0.164, 0.3321, 0.6161], ["Ga", 0.3329, 0.6677, 0.6089], ["Ga", 0.3334, 0.1704, 0.6171], ["Ga", 0.504, 0.4989, 0.6185], ["Ga", 0.6753, 0.842, 0.6167], ["Ga", 0.5043, 0.004, 0.6154], ["Ga", 0.6579, 0.3284, 0.618], ["Ga", 0.8382, 0.6726, 0.6177], ["Ga", 0.8375, 0.1724, 0.614], ["N", 0.1674, 0.6722, 0.6014], ["N", 0.3389, 0.0058, 0.6016], ["N", 0.1667, 0.1688, 0.6008], ["N", 0.3355, 0.5006, 0.6033], ["N", 0.5027, 0.8344, 0.6019], ["N", 0.4992, 0.3369, 0.6011], ["N", 0.6676, 0.6701, 0.6038], ["N", 0.8354, 0.0048, 0.6002], ["N", 0.6699, 0.1698, 0.6015], ["N", 0.8276, 0.4992, 0.6033], ["N", 0.9992, 0.8358, 0.6], ["N", 0.0036, 0.3383, 0.6], ["Ga", 0.1651, 0.6674, 0.5579], ["Ga", 0.3345, 0.002, 0.559], ["Ga", 0.1667, 0.1665, 0.5588], ["Ga", 0.3339, 0.4975, 0.5589], ["Ga", 0.5025, 0.8354, 0.5583], ["Ga", 0.4999, 0.3335, 0.5592], ["Ga", 0.6669, 0.6668, 0.5602], ["Ga", 0.8341, 0.0008, 0.5583], ["Ga", 0.6676, 0.1682, 0.5589], ["Ga", 0.831, 0.4995, 0.5598], ["Ga", 0.9989, 0.8335, 0.5583], ["Ga", 0.0006, 0.3334, 0.5582], ["N", 0.0, 0.5, 0.5446], ["N", 0.1667, 0.8333, 0.5446], ["N", 0.0, 0.0, 0.5446], ["N", 0.1667, 0.3333, 0.5446], ["N", 0.3333, 0.6667, 0.5446], ["N", 0.3333, 0.1667, 0.5446], ["N", 0.5, 0.5, 0.5446], ["N", 0.6667, 0.8333, 0.5446], ["N", 0.5, 0.0, 0.5446], ["N", 0.6667, 0.3333, 0.5446], ["N", 0.8333, 0.6667, 0.5446], ["N", 0.8333, 0.1667, 0.5446], ["Ga", 0.0, 0.5, 0.5017], ["Ga", 0.1667, 0.8333, 0.5017], ["Ga", 0.0, 0.0, 0.5017], ["Ga", 0.1667, 0.3333, 0.5017], ["Ga", 0.3333, 0.6667, 0.5017], ["Ga", 0.3333, 0.1667, 0.5017], ["Ga", 0.5, 0.5, 0.5017], ["Ga", 0.6667, 0.8333, 0.5017], ["Ga", 0.5, 0.0, 0.5017], ["Ga", 0.6667, 0.3333, 0.5017], ["Ga", 0.8333, 0.6667, 0.5017], ["Ga", 0.8333, 0.1667, 0.5017], ["N", 0.1667, 0.6667, 0.4876], ["N", 0.3333, 1.0, 0.4876], ["N", 0.1667, 0.1667, 0.4876], ["N", 0.3333, 0.5, 0.4876], ["N", 0.5, 0.8333, 0.4876], ["N", 0.5, 0.3333, 0.4876], ["N", 0.6667, 0.6667, 0.4876], ["N", 0.8333, 1.0, 0.4876], ["N", 0.6667, 0.1667, 0.4876], ["N", 0.8333, 0.5, 0.4876], ["N", 0.0, 0.8333, 0.4876], ["N", 1.0, 0.3333, 0.4876], ["Ga", 0.1667, 0.6667, 0.4447], ["Ga", 0.3333, 1.0, 0.4447], ["Ga", 0.1667, 0.1667, 0.4447], ["Ga", 0.3333, 0.5, 0.4447], ["Ga", 0.5, 0.8333, 0.4447], ["Ga", 0.5, 0.3333, 0.4447], ["Ga", 0.6667, 0.6667, 0.4447], ["Ga", 0.8333, 1.0, 0.4447], ["Ga", 0.6667, 0.1667, 0.4447], ["Ga", 0.8333, 0.5, 0.4447], ["Ga", 0.0, 0.8333, 0.4447], ["Ga", 1.0, 0.3333, 0.4447], ["N", 0.0, 0.5, 0.4306], ["N", 0.1667, 0.8333, 0.4306], ["N", 0.0, 0.0, 0.4306], ["N", 0.1667, 0.3333, 0.4306], ["N", 0.3333, 0.6667, 0.4306], ["N", 0.3333, 0.1667, 0.4306], ["N", 0.5, 0.5, 0.4306], ["N", 0.6667, 0.8333, 0.4306], ["N", 0.5, 0.0, 0.4306], ["N", 0.6667, 0.3333, 0.4306], ["N", 0.8333, 0.6667, 0.4306], ["N", 0.8333, 0.1667, 0.4306], ["Ga", 0.0, 0.5, 0.3877], ["Ga", 0.1667, 0.8333, 0.3877], ["Ga", 0.0, 0.0, 0.3877], ["Ga", 0.1667, 0.3333, 0.3877], ["Ga", 0.3333, 0.6667, 0.3877], ["Ga", 0.3333, 0.1667, 0.3877], ["Ga", 0.5, 0.5, 0.3877], ["Ga", 0.6667, 0.8333, 0.3877], ["Ga", 0.5, 0.0, 0.3877], ["Ga", 0.6667, 0.3333, 0.3877], ["Ga", 0.8333, 0.6667, 0.3877], ["Ga", 0.8333, 0.1667, 0.3877], ["N", 0.1667, 0.6667, 0.3737], ["N", 0.3333, 1.0, 0.3737], ["N", 0.1667, 0.1667, 0.3737], ["N", 0.3333, 0.5, 0.3737], ["N", 0.5, 0.8333, 0.3737], ["N", 0.5, 0.3333, 0.3737], ["N", 0.6667, 0.6667, 0.3737], ["N", 0.8333, 1.0, 0.3737], ["N", 0.6667, 0.1667, 0.3737], ["N", 0.8333, 0.5, 0.3737], ["N", 0.0, 0.8333, 0.3737], ["N", 1.0, 0.3333, 0.3737], ["H", 0.3333, 1.0, 0.3513], ["H", 0.1667, 0.1667, 0.3513], ["H", 0.3333, 0.5, 0.3513], ["H", 0.5, 0.8333, 0.3513], ["H", 0.6667, 0.6667, 0.3513], ["H", 0.6667, 0.1667, 0.3513], ["H", 0.8333, 0.5, 0.3513], ["H", 0.0, 0.8333, 0.3513], ["H", 1.0, 0.3333, 0.3513], ["Ga", 0.0, 0.4965, 0.0025], ["Ga", 0.1617, 0.8232, 0.9989], ["Ga", 0.9978, 0.9901, 0.9973], ["Ga", 0.1654, 0.335, 0.9978], ["Ga", 0.3297, 0.6655, 0.0043], ["Ga", 0.3365, 0.1597, 0.0006], ["Ga", 0.4931, 0.4906, 0.9993], ["Ga", 0.6612, 0.8288, 0.9991], ["Ga", 0.499, 0.9978, 0.0027], ["Ga", 0.6691, 0.3361, 0.9992], ["Ga", 0.8348, 0.6631, 0.002], ["Ga", 0.8305, 0.1598, 0.9999], ["N", 0.164, 0.6643, 0.0167], ["N", 0.3282, 0.9911, 0.0142], ["N", 0.1668, 0.1643, 0.0108], ["N", 0.3325, 0.4978, 0.0142], ["N", 0.5009, 0.8333, 0.016], ["N", 0.5001, 0.3302, 0.0143], ["N", 0.6622, 0.6605, 0.0122], ["N", 0.8322, 0.9919, 0.013], ["N", 0.6657, 0.1673, 0.0135], ["N", 0.833, 0.4963, 0.0154], ["N", 0.0005, 0.8298, 0.0148], ["N", 0.9974, 0.3254, 0.0141], ["Ga", 0.1659, 0.6673, 0.0582], ["Ga", 0.3317, 0.998, 0.0571], ["Ga", 0.166, 0.1663, 0.0555], ["Ga", 0.3331, 0.4989, 0.057], ["Ga", 0.5009, 0.8338, 0.058], ["Ga", 0.5006, 0.3333, 0.0569], ["Ga", 0.6657, 0.6659, 0.0562], ["Ga", 0.8336, 0.9985, 0.0561], ["Ga", 0.6672, 0.1679, 0.0567], ["Ga", 0.8332, 0.4993, 0.0575], ["Ga", 0.0008, 0.8335, 0.0569], ["Ga", 1.0, 0.332, 0.0568], ["N", 0.0, 0.5, 0.071], ["N", 0.1667, 0.8333, 0.071], ["N", 0.0, 0.0, 0.071], ["N", 0.1667, 0.3333, 0.071], ["N", 0.3333, 0.6667, 0.071], ["N", 0.3333, 0.1667, 0.071], ["N", 0.5, 0.5, 0.071], ["N", 0.6667, 0.8333, 0.071], ["N", 0.5, 0.0, 0.071], ["N", 0.6667, 0.3333, 0.071], ["N", 0.8333, 0.6667, 0.071], ["N", 0.8333, 0.1667, 0.071], ["Ga", 0.0, 0.5, 0.114], ["Ga", 0.1667, 0.8333, 0.114], ["Ga", 0.0, 0.0, 0.114], ["Ga", 0.1667, 0.3333, 0.114], ["Ga", 0.3333, 0.6667, 0.114], ["Ga", 0.3333, 0.1667, 0.114], ["Ga", 0.5, 0.5, 0.114], ["Ga", 0.6667, 0.8333, 0.114], ["Ga", 0.5, 0.0, 0.114], ["Ga", 0.6667, 0.3333, 0.114], ["Ga", 0.8333, 0.6667, 0.114], ["Ga", 0.8333, 0.1667, 0.114], ["N", 0.1667, 0.6667, 0.128], ["N", 0.3333, 1.0, 0.128], ["N", 0.1667, 0.1667, 0.128], ["N", 0.3333, 0.5, 0.128], ["N", 0.5, 0.8333, 0.128], ["N", 0.5, 0.3333, 0.128], ["N", 0.6667, 0.6667, 0.128], ["N", 0.8333, 1.0, 0.128], ["N", 0.6667, 0.1667, 0.128], ["N", 0.8333, 0.5, 0.128], ["N", 0.0, 0.8333, 0.128], ["N", 1.0, 0.3333, 0.128], ["Ga", 0.1667, 0.6667, 0.171], ["Ga", 0.3333, 1.0, 0.171], ["Ga", 0.1667, 0.1667, 0.171], ["Ga", 0.3333, 0.5, 0.171], ["Ga", 0.5, 0.8333, 0.171], ["Ga", 0.5, 0.3333, 0.171], ["Ga", 0.6667, 0.6667, 0.171], ["Ga", 0.8333, 1.0, 0.171], ["Ga", 0.6667, 0.1667, 0.171], ["Ga", 0.8333, 0.5, 0.171], ["Ga", 0.0, 0.8333, 0.171], ["Ga", 1.0, 0.3333, 0.171], ["N", 0.0, 0.5, 0.185], ["N", 0.1667, 0.8333, 0.185], ["N", 0.0, 0.0, 0.185], ["N", 0.1667, 0.3333, 0.185], ["N", 0.3333, 0.6667, 0.185], ["N", 0.3333, 0.1667, 0.185], ["N", 0.5, 0.5, 0.185], ["N", 0.6667, 0.8333, 0.185], ["N", 0.5, 0.0, 0.185], ["N", 0.6667, 0.3333, 0.185], ["N", 0.8333, 0.6667, 0.185], ["N", 0.8333, 0.1667, 0.185], ["Ga", 0.0, 0.5, 0.228], ["Ga", 0.1667, 0.8333, 0.228], ["Ga", 0.0, 0.0, 0.228], ["Ga", 0.1667, 0.3333, 0.228], ["Ga", 0.3333, 0.6667, 0.228], ["Ga", 0.3333, 0.1667, 0.228], ["Ga", 0.5, 0.5, 0.228], ["Ga", 0.6667, 0.8333, 0.228], ["Ga", 0.5, 0.0, 0.228], ["Ga", 0.6667, 0.3333, 0.228], ["Ga", 0.8333, 0.6667, 0.228], ["Ga", 0.8333, 0.1667, 0.228], ["N", 0.1667, 0.6667, 0.242], ["N", 0.3333, 1.0, 0.242], ["N", 0.1667, 0.1667, 0.242], ["N", 0.3333, 0.5, 0.242], ["N", 0.5, 0.8333, 0.242], ["N", 0.5, 0.3333, 0.242], ["N", 0.6667, 0.6667, 0.242], ["N", 0.8333, 1.0, 0.242], ["N", 0.6667, 0.1667, 0.242], ["N", 0.8333, 0.5, 0.242], ["N", 0.0, 0.8333, 0.242], ["N", 1.0, 0.3333, 0.242], ["H", 0.3333, 1.0, 0.2644], ["H", 0.1667, 0.1667, 0.2644], ["H", 0.3333, 0.5, 0.2644], ["H", 0.5, 0.8333, 0.2644], ["H", 0.6667, 0.6667, 0.2644], ["H", 0.6667, 0.1667, 0.2644], ["H", 0.8333, 0.5, 0.2644], ["H", 0.0, 0.8333, 0.2644], ["H", 1.0, 0.3333, 0.2644], ["O", 0.8617, 0.0834, 0.7003], ["O", 0.421, 0.4094, 0.795], ["Be", 0.6738, 0.472, 0.7566], ["O", 0.1278, 0.2919, 0.8854], ["O", 0.1052, 0.074, 0.8162], ["O", 0.6936, 0.6282, 0.7002], ["O", 0.7228, 0.1257, 0.9062], ["Si", 0.0552, 0.5901, 0.8101], ["Be", 0.8916, 0.6663, 0.8976], ["O", 0.9958, 0.0171, 0.7419], ["O", 0.9521, 0.39, 0.8701], ["O", 0.1849, 0.6503, 0.7871], ["Si", 0.5157, 0.3441, 0.8093], ["O", 0.2971, 0.2006, 0.6557], ["O", 0.1361, 0.7898, 0.9584], ["Be", 0.2751, 0.3634, 0.8069], ["Si", 0.6184, 0.1632, 0.8901], ["Be", 0.6978, 0.4527, 0.8607], ["O", 0.5227, 0.1343, 0.7447], ["O", 0.9169, 0.8476, 0.79], ["Be", 0.6652, 0.3359, 0.7], ["O", 0.669, 0.1827, 0.6924], ["O", 0.0384, 0.2803, 0.7376], ["O", 0.3717, 0.011, 0.6933], ["O", 0.1052, 0.6549, 0.8422], ["O", 0.1429, 0.2994, 0.7892], ["Be", 0.1279, 0.0237, 0.7221], ["Be", 0.3995, 0.2833, 0.9451], ["Be", 0.2099, 0.218, 0.8947], ["Be", 0.1583, 0.6581, 0.9505], ["O", 0.3017, 0.2746, 0.9212], ["Be", 0.0062, 0.865, 0.6651], ["O", 0.6869, 0.3746, 0.959], ["O", 0.3738, 0.8427, 0.8271], ["O", 0.7051, 0.8943, 0.6558], ["O", 0.87, 0.0581, 0.7864], ["Be", 0.9402, 0.9346, 0.927], ["O", 0.901, 0.0391, 0.9165], ["O", 0.4949, 0.2632, 0.6987], ["Be", 0.166, 0.334, 0.7577], ["Si", 0.471, 0.8265, 0.95], ["Be", 0.1326, 0.6298, 0.7516], ["Be", 0.8934, 0.7046, 0.7819], ["O", 0.826, 0.6247, 0.7537], ["O", 0.9628, 0.4184, 0.8091], ["Si", 0.733, 0.0763, 0.7862], ["Be", 0.1467, 0.9232, 0.8688], ["O", 0.0159, 0.4875, 0.6533], ["Be", 0.2659, 0.7532, 0.8544], ["O", 0.5211, 0.9785, 0.6561], ["O", 0.5783, 0.8858, 0.7063], ["Be", 0.0281, 0.3471, 0.8927], ["O", 0.8512, 0.5842, 0.8663], ["O", 0.3241, 0.7086, 0.9652], ["O", 0.5801, 0.5331, 0.7498], ["Be", 0.3166, 0.8012, 0.7963], ["Be", 0.4483, 0.0794, 0.9444], ["O", 0.7305, 0.8177, 0.7462], ["Be", 0.6524, 0.2621, 0.7565], ["Si", 0.5193, 0.1089, 0.6757], ["O", 0.1367, 0.1594, 0.7022], ["Si", 0.7642, 0.518, 0.9405], ["Be", 0.4518, 0.3008, 0.668], ["Be", 0.0447, 0.7519, 0.715], ["O", 0.598, 0.8041, 0.9602], ["O", 0.1558, 0.8794, 0.6519], ["O", 0.9655, 0.3094, 0.9236], ["Be", 0.9477, 0.3352, 0.8388], ["Si", 0.9987, 0.1351, 0.7202], ["O", 0.9865, 0.0016, 0.6552], ["O", 0.8008, 0.1242, 0.9613], ["O", 0.6593, 0.5509, 0.9211], ["O", 0.3968, 0.5498, 0.9173], ["O", 0.3521, 0.906, 0.7717], ["Be", 0.8782, 0.928, 0.7663], ["O", 0.9404, 0.6054, 0.704], ["Be", 0.8579, 0.025, 0.6656], ["Be", 0.0168, 0.1634, 0.8051], ["Si", 0.8499, 0.1432, 0.9279], ["O", 0.6166, 0.3509, 0.7828], ["Be", 0.2418, 0.9132, 0.7521], ["Be", 0.9708, 0.6878, 0.8428], ["Be", 0.0126, 0.348, 0.6641], ["Be", 0.708, 0.6617, 0.7342], ["Be", 0.4437, 0.4647, 0.7632], ["O", 0.8545, 0.6553, 0.9617], ["O", 0.0383, 0.516, 0.964], ["O", 0.8643, 0.1822, 0.6541], ["Be", 0.8171, 0.1991, 0.6881], ["O", 0.647, 0.0498, 0.8155], ["O", 0.4499, 0.7062, 0.7473], ["O", 0.5265, 0.0476, 0.8647], ["O", 0.878, 0.7143, 0.6566], ["O", 0.2506, 0.8738, 0.8763], ["O", 0.2133, 0.099, 0.8702], ["O", 0.1913, 0.5628, 0.7259], ["Be", 0.2234, 0.9376, 0.681], ["O", 0.6172, 0.9658, 0.7615], ["O", 0.9419, 0.3564, 0.6963], ["O", 0.6005, 0.4325, 0.8369], ["O", 0.312, 0.4376, 0.7465], ["O", 0.9864, 0.2228, 0.8345], ["O", 0.4348, 0.8062, 0.9153], ["O", 0.5238, 0.2074, 0.6476], ["O", 0.1765, 0.5759, 0.9206], ["Be", 0.4084, 0.1309, 0.7227], ["Be", 0.5467, 0.5621, 0.6859], ["O", 0.5141, 0.4641, 0.6579], ["Be", 0.3935, 0.9805, 0.8859], ["O", 0.7563, 0.4387, 0.6733], ["O", 0.1356, 0.3174, 0.6565], ["O", 0.3149, 0.6546, 0.8695], ["Be", 0.3008, 0.4055, 0.9375], ["Si", 0.2463, 0.1577, 0.8362], ["O", 0.4731, 0.1026, 0.9107], ["Be", 0.9061, 0.3705, 0.7768], ["Be", 0.4912, 0.0023, 0.7589], ["Si", 0.3274, 0.6419, 0.9035], ["O", 0.0279, 0.8482, 0.8459], ["O", 0.1267, 0.765, 0.7428], ["O", 0.9747, 0.481, 0.7521], ["Be", 0.5151, 0.9746, 0.8339], ["O", 0.6918, 0.3276, 0.8806], ["Si", 0.6003, 0.8407, 0.7378], ["O", 0.4882, 0.979, 0.9605], ["Si", 0.3456, 0.5757, 0.7257], ["O", 0.9933, 0.9357, 0.9589], ["O", 0.08, 0.8916, 0.6993], ["O", 0.42, 0.5764, 0.6961], ["O", 0.2595, 0.3126, 0.8389], ["O", 0.2596, 0.0505, 0.7391], ["Be", 0.9151, 0.4793, 0.6796], ["Be", 0.0323, 0.4158, 0.7248], ["O", 0.4516, 0.4388, 0.9586], ["O", 0.8788, 0.5327, 0.9158], ["O", 0.7736, 0.2294, 0.772], ["Be", 0.8647, 0.449, 0.8856], ["Be", 0.7983, 0.5991, 0.6817], ["Be", 0.1704, 0.205, 0.6691], ["Be", 0.1161, 0.2779, 0.853], ["Be", 0.0015, 0.7983, 0.9478], ["Be", 0.0054, 0.9128, 0.8176], ["O", 0.9597, 0.8103, 0.9128], ["O", 0.7202, 0.3888, 0.7332], ["O", 0.1788, 0.3777, 0.9583], ["O", 0.3924, 0.1602, 0.9615], ["Be", 0.5944, 0.9065, 0.6738], ["O", 0.3906, 0.1856, 0.8207], ["Be", 0.8712, 0.5273, 0.7345], ["Be", 0.0816, 0.4316, 0.9435], ["Be", 0.526, 0.5446, 0.9305], ["O", 0.9389, 0.6385, 0.8065]]}, "definitions": "The barrier for holes is the channel's valence edge less the insulator's, and that for electrons is the insulator's conduction edge less the channel's. By our own rule, the glass's valence edge passes over one filled level for every 20 anions, which in oxides usually puts it 0.2 to 0.7 eV under the highest, and with nitrogen can put it further. Its conduction edge passes over up to as many empty levels that are spread over fewer than ten atoms.", "run_times": ["r²SCAN and HSE06 on the channel's crystal (4 atoms): 11 s on 16 vCPUs (Intel Xeon).", "melt, quench and vibrations of the glass with PET-MAD, 6 runs (143 atoms): 2,353 to 3,556 s each on 4 vCPUs (AMD EPYC).", "r²SCAN relaxation of the glass in the DFT code, 6 runs (143 atoms): 131 to 321 s each on 16 vCPUs (AMD EPYC, Intel Xeon).", "levels of the glass in the DFT code, once with HSE06 and twice with dielectric-dependent PBE0, 6 runs (143 atoms): 154 to 404 s each on 16 vCPUs (AMD EPYC, Intel Xeon).", "melt and quench of the insulator on the channel with PET-MAD, 10 runs (320 atoms): 1,354 to 3,474 s each on 16 vCPUs (AMD EPYC).", "r²SCAN relaxation of the stack in the DFT code, 10 runs (410 atoms): 277 to 821 s each on 16 vCPUs (AMD EPYC, Intel Xeon)."]}